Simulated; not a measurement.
{"property": "binding of a point defect to a dislocation", "host": "GaN", "host_structure": "wurtzite", "dislocation": "perfect basal screw dislocation", "burgers_vector": "1/3⟨11-20⟩, 3.18 Å long", "line": "⟨11-20⟩", "form": "shuffle set, in the middle of a six-membered ring (rings as seen along the line)", "defect": "N vacancy", "series": ["Substitutes for N, and its vacancy, at the perfect basal screw dislocation (shuffle set) in GaN, by defect", "N vacancy at the dislocations of GaN, by dislocation"], "definition": "The defect's energy in the perfect crystal less that at its best place found at the core, each over the same cell without it, so that a positive value means attraction. The defect is defined by the atoms added and removed, and may take any shape. The main value has the Fermi level at the middle of each method's own gap, and on each side the charge that HSE06 makes stable there, among those found. The cores' own bands keep their filling.", "cell": "A periodic cell of 576 atoms, 12.7 Å long along the line, has two straight dislocations of opposite sign. Each lies 16 Å from the nearest other, and the cell was strained to cancel its mean stress, except along the line. They were begun undissociated, and the cell is too small for widely split partials. One dislocation takes the defect.", "method": "Plane-wave PAW DFT in our DFT code, at 0 K, with no vibrations or spin–orbit coupling. Every run has a cutoff of 330 eV (the middle of its fade, and below the program's default for many elements) and Gaussian smearing of 0.01 eV. r²SCAN relaxed the structures, at its own lattice. The values in HSE06 and a dielectric-dependent r²SCAN hybrid (18.4% exact exchange, which is 1/ε∞ in r²SCAN) are single points on those. Each supercell's energy follows our DFT code's search for lower electronic states, magnetic ones included. The reference is a perfect supercell of 576 atoms with the same length along the line. Forces are under 0.02 eV/Å, at the k-point (¼, ¼, ¼). Charged cells have Kumagai and Oba's correction, with r²SCAN's static permittivity (a mean of 9.9), and the two cells are aligned by the potential at the atoms farthest from the cores. A charge counts only where our own test finds its carriers bound to the defect, and not spread through the cell or along a core. A carrier that only a hybrid's own relaxation would trap is missed.", "search": "At the core the learned potential PET-MAD made 58 relaxations, from unlike sites and from random leaps. At each charge of the main search another learned potential relaxed 36 starts. In 128 more in all, a neighbour had filled the vacancy. DFT relaxed 31 structures: the lowest of those and some sites picked for their strain or bonding, and at other charges its own lowest and some with a bond opened. The perfect crystal was searched likewise, with 12 in DFT.", "known_errors": "This kind of calculation missed its small check against measurements. In Si, r²SCAN binds neutral O 44% and neutral B 90% more strongly than measured, and neutral Au 53% more weakly, though measurements average over sites. A weaker check of sites, mostly against images of nitride alloys, passed with 9 of 10: in eight cases in GaN, AlN and diamond (four from one experiment) r²SCAN puts the solute on the observed side of the core, as its size alone would, and in GaN it picks the dislocation that gathers more Al, but not the one that gathers more Mg. Binding energies in other hosts, and the charge levels, are unchecked. In 15 repeats, a cell with 1.8 times the atoms changed r²SCAN's binding by 0.025 eV (3%) on average, and by up to 0.08 eV (20%) for a charged dopant in GaAs. In 5, a longer line changed it by 0.016 eV (1%) on average. In 29 random cases, two searches from different seeds, one twice as wide and neither with exchanges of atoms, gave main values within 0.05 eV in 25. For a vacancy and an interstitial in SiC they differed by 0.6 and 0.7 eV (19 and 66%). In 6 cases the energy at some charge differed by over 0.1 eV, so the other charges and the levels are less sure. On 67 bindings in 14 semiconductors, r²SCAN in VASP differed by 0.024 eV (2%) on average, and at most by 0.18 eV (43%), for Cu in InP. That leaves out five in which VASP ended in another spin state, and those in which it gave no value. In 58 tests of r²SCAN, PBEsol and RPBE on small cells, these settings gave forces within 0.5% of those at 600 eV with the default cores.", "doubts": ["Some of these results are doubtful; see the notes after them."], "charge": {"at_the_core": 1, "in_the_perfect_crystal": 1}, "binding_energy_eV": {"r²SCAN": 1.81, "HSE06": 1.8, "dielectric-dependent r²SCAN hybrid": 2.08}, "agreement": "All find attraction. They span 0.28 eV, or 15% of their mean size.", "by_charge": {"+3": {"r²SCAN at the core": "3 Ga at 2.13–2.51 Å from the defect's middle, 0.0 μB", "r²SCAN in the perfect crystal": "4 Ga at 2.35–2.46 Å from the defect's middle, 0.0 μB, and metastable, as freeing carriers to a band gains 0.20 eV"}, "+2": {"r²SCAN at the core": "2 Ga at 1.34–2.16 Å from the defect's middle, 1.0 μB", "r²SCAN in the perfect crystal": "4 Ga at 2.13–2.23 Å from the defect's middle, 1.0 μB, and metastable, as freeing carriers to a band gains 0.12 eV"}, "+1": {"r²SCAN at the core": "2 Ga at 1.35–2.09 Å from the defect's middle, 0.0 μB", "r²SCAN in the perfect crystal": "4 Ga at 1.95–2.01 Å from the defect's middle, 0.0 μB", "binding_eV": {"r²SCAN": 1.81, "HSE06": 1.8}}, "0": {"r²SCAN at the core": "3 Ga at 1.01–2.17 Å from the defect's middle, 1.0 μB", "r²SCAN in the perfect crystal": "4 Ga at 1.86–1.90 Å from the defect's middle, 1.0 μB, and metastable, as freeing carriers to a band gains 0.07 eV"}, "−1": {"r²SCAN at the core": "4 Ga at 1.91–2.06 Å from the defect's middle, 0.0 μB", "r²SCAN in the perfect crystal": "4 Ga at 1.78–1.84 Å from the defect's middle, 0.0 μB, and metastable, as freeing carriers to a band gains 0.32 eV"}, "−3": {"r²SCAN at the core": "leaves electrons in a band", "r²SCAN in the perfect crystal": "leaves electrons in a band"}}, "charge_levels": {"about": "Transitions between the charges that count, in eV above the perfect crystal's valence edge, so with no shallow, hydrogen-like ones. HSE06 has only the charges that r²SCAN makes stable, or nearly so, in or near its gap, at the core or in the crystal. The core's are given only within the window in which the clean core stays neutral, as judged by the clean array's bands and by opening a bond to trap two carriers, with like trials of one. Here it's narrowed by a deeper trap, which separate runs found by relaxing a guest's charged form without the guest.", "r²SCAN": {"crystal's_gap": 2.37, "in_the_perfect_crystal": "none found", "window": [0.16, 2.15], "at_the_core": {"+1/−1": 1.94}, "binding_eV_with_the_Fermi_level_at_the_window's_ends": [1.81, 2.23]}, "HSE06": {"crystal's_gap": 3.21, "in_the_perfect_crystal": {"+3/+1": 0.44, "+1/0": 3.11, "0/−1": 3.19}, "window": [0.24, 2.98], "at_the_core": {"+3/+1": 0.63, "+1/−1": 2.52}, "binding_eV_with_the_Fermi_level_at_the_window's_ends": [2.19, 2.72]}}, "by_place": {"about": "r²SCAN's binding at each unlike place that it relaxed, with the charge +1 there and in the perfect crystal.", "columns": ["x from the core's middle (Å)", "y", "the clean site's volume (% over the crystal's)", "nearest atoms", "binding (eV)"], "rows": [[-0.8, -1.4, 2.6, "2 Ga at 1.35–2.09 Å from the defect's middle", 1.81], [-1.8, 1.1, 0.4, "2 Ga at 1.56–1.89 Å from the defect's middle", 1.57], [1.0, 1.1, 3.2, "3 Ga at 1.93–2.12 Å from the defect's middle", 1.03], [-9.1, -6.6, -0.1, "4 Ga at 1.96–1.97 Å from the defect's middle", 0.02, "between the dislocations"]]}, "structures_in_r²SCAN": {"about": "Of the main states. Atoms are given in Å from the middle of the defect, with z along the line, and at the core y normal to (0001). The crystal's nearest neighbours are 1.95 Å apart.", "clean_core": {"period_ang": 3.18, "in_6.37_ang_of_line": {"rings_of_3_4_5_or_7_atoms": {}, "atoms_without_their_four_usual_neighbours": {}}, "shortest_and_longest_bonds_ang": {"Ga–N": [1.9, 2.14]}, "least_and_greatest_bond_angle_deg": [91, 130]}, "at_the_core": {"ang_from_the_core's_middle": 1.6, "clean_site's_Voronoi_volume_percent_over_the_crystal's": 2.6, "clean_site's_neighbours": {"Ga": 4}, "electron's_potential_energy_at_the_clean_site_over_the_far_atoms'_eV": 0.08, "nearest_atoms": "2 Ga at 1.35–2.09 Å from the defect's middle", "ang_off_its_site": 0.1, "host_atoms_that_moved_over_0.3_bonds": 5, "moment_added_to_the_cell_muB": 0.0, "charge_correction_eV": 0.09, "atoms": ["Ga -0.85 0.48 0.94", "Ga -0.01 -2.03 0.49", "Ga 1.91 0.60 1.24", "N 0.24 -0.18 -2.42", "Ga -1.23 0.78 -2.25", "N -1.00 2.44 0.56", "N 2.77 -0.05 -0.43", "Ga 1.88 0.60 -2.03", "N -2.72 -0.04 1.28", "N -0.97 -2.63 -1.12", "N 1.81 -2.62 0.82", "Ga 0.04 -2.02 -2.67", "Ga -0.02 3.17 -1.09", "N 1.78 2.53 -1.55", "N -2.88 -0.03 -1.92", "N -0.96 -2.62 2.05", "N 1.77 2.52 1.65", "Ga 2.77 -2.00 -0.74"]}, "in_the_perfect_crystal": {"nearest_atoms": "4 Ga at 1.95–2.01 Å from the defect's middle", "ang_off_its_site": 0.0, "host_atoms_that_moved_over_0.3_bonds": 0, "moment_added_to_the_cell_muB": 0.0, "charge_correction_eV": 0.1, "atoms": ["Ga 0.92 0.64 1.59", "Ga -1.84 0.64 0.00", "Ga 0.92 0.64 -1.60", "Ga 0.00 -2.01 0.00", "N -1.82 2.58 0.00", "N 0.91 2.58 1.58", "N 0.91 2.58 -1.58", "N -2.73 -0.01 -1.58", "N 2.74 -0.01 1.58", "N -2.73 -0.01 1.58", "N 2.74 -0.01 -1.58", "N -1.83 -2.58 0.00", "N 0.92 -2.58 -1.59", "N 0.92 -2.58 1.59", "N 0.00 -0.01 3.16", "N 0.00 -0.01 -3.17", "Ga 0.00 3.25 0.00"]}}, "notes_on_the_results": {"doubts": ["Atoms over two bonds from the defect moved by up to 0.6 Å, so the core has shifted or been rebuilt, and the value holds for one defect in each 13 Å of line."]}, "run_times": ["r²SCAN relaxation of the host alone in the dipole's cell, with a search for lower electronic states, in our DFT code (576 atoms): 417 s on 32 vCPUs (AMD EPYC).", "a search of a defect's sites and shapes, with the learned potential PET-MAD, 2 runs (576 atoms): 242 to 333 s each on 16 vCPUs (AMD EPYC).", "r²SCAN relaxation of the defect in the dipole's cell, with a search for lower electronic states, in our DFT code, 30 runs (575 atoms): 29 to 178 s each on one H100.", "relaxations with a learned potential, and not DFT, 21 runs (575 atoms): 4 to 30 s each on one shared H100.", "r²SCAN relaxation of the defect in the dipole's cell, with a search for lower electronic states, in our DFT code (575 atoms): 1,036 s on 32 vCPUs (AMD EPYC 9755).", "HSE06 single point of the defect in the dipole's cell, with a search for lower electronic states, in our DFT code, 4 runs (575 atoms): 61 to 64 s each on one H100.", "HSE06 single point of the host alone in the dipole's cell, with a search for lower electronic states, in our DFT code (576 atoms): 57 s on one H200.", "r²SCAN relaxation of carriers that the clean core traps, in the dipole's cell, with a search for lower electronic states, in our DFT code, 4 runs (576 atoms): 450 to 2,179 s each on 32 vCPUs (AMD EPYC, Intel Xeon).", "dielectric-dependent r²SCAN hybrid single point of the defect in the dipole's cell, with a search for lower electronic states, in our DFT code (575 atoms): 77 s on one H100.", "dielectric-dependent r²SCAN hybrid single point of the host alone in the dipole's cell, with a search for lower electronic states, in our DFT code (576 atoms): 71 s on one H200.", "r²SCAN relaxation of the host alone in the perfect supercell, with a search for lower electronic states, in our DFT code (576 atoms): 513 s on 32 vCPUs (AMD EPYC).", "r²SCAN relaxation of the defect in the perfect supercell, with a search for lower electronic states, in our DFT code, 12 runs (575 atoms): 29 to 104 s each on one H100.", "HSE06 single point of the defect in the perfect supercell, with a search for lower electronic states, in our DFT code, 5 runs (575 atoms): 60 to 62 s each on one H100.", "HSE06 single point of the host alone in the perfect supercell, with a search for lower electronic states, in our DFT code (576 atoms): 57 s on one H200.", "dielectric-dependent r²SCAN hybrid single point of the defect in the perfect supercell, with a search for lower electronic states, in our DFT code (575 atoms): 76 s on one H100.", "dielectric-dependent r²SCAN hybrid single point of the host alone in the perfect supercell, with a search for lower electronic states, in our DFT code (576 atoms): 70 s on one H200."]}